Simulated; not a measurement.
{"formula": "Ba4Zr3O10", "space_group": "I4/mmm", "property": "point defect", "of": {"defect": "K on Ba's site", "site": ["Ba", "4e", 0, 0, 0.2963]}, "method": {"name": "DD-RSH-CAM supercell at one k-point, with the atoms held where r²SCAN left them after a search in PBEsol, and corrected for its size", "program": "VASP 6.6.1, with our DFT code for the band gap and the permittivities, and pydefect 0.10.1 for the correction", "known_error": "Four deep acceptors' levels were 0.4 to 1.2 eV deeper than measured."}, "notes": ["Charges from +1 to −1 were calculated, in a supercell of 85 atoms whose images lie 9.4 Å apart. There, at one mean-value k-point, away from Γ, VASP relaxed eleven defect structures with PBEsol, and then, with r²SCAN, the best at each charge that the defect held. A relaxation stops, often at its first step in the second functional, once it is predicted to gain under 4 meV more in the first or 8 meV in the second, and that gain is counted. One that runs out of steps may have up to 50 meV left. The size correction (after Kumagai and Oba) uses a static permittivity of 28 to 47 by axis. Of two sites it is on the one that is lowest at a charge of −1, by 0.25 eV in PBEsol. Its other charges were started only there, and on another site its levels may differ.", "VASP then ran DD-RSH-CAM on three of the defect's structures and on the perfect cell, with the atoms held. Those are the states that were stable in r²SCAN or might become so, and the hybrid hasn't tested any other charge. The valence-band top is the perfect cell's highest level, moved by r²SCAN's step from its k-point to the true top, and the gap of 5.9 eV is DD-RSH-CAM's by our DFT code. DD-RSH-CAM's share of exact exchange falls from 100% at short range to 23% at long range, which is the inverse of the crystal's electronic permittivity, and is half way between at 0.3 Å. Where a band edge is made of d levels whose shell isn't full, DD-RSH-CAM's gap can be far too wide: by 1 to 3 eV in the monoxides from MnO to NiO (Liu et al., 2020, J. Phys.: Condens. Matter 32, 015502). In our tests it is 0.7 eV too wide in TiO₂, whose shell is empty, and in LiCoO₂, whose cobalt has no moment, it is 6.5 eV where HSE06 gives 4.2.", "This K has no valence electron left to give once the defect's charge is −1, so at +1 the further holes are on the host's atoms. Only the nearest neighbours are listed, so longer bonds may be left out.", "The remaining notes are on the crystal's structure and ground state.", "The gap in r²SCAN is typically 20 to 30% too narrow, by our tests."], "caution": "Some of these results are doubtful; see the notes after them.", "values": {"host_band_gap_eV": 5.9, "stable_charges": [1, 0, -1], "transition_levels": [{"charges": "+1/0", "above_valence_band_eV": 1.4, "below_conduction_band_eV": 4.5}, {"charges": "0/-1", "above_valence_band_eV": 1.61, "below_conduction_band_eV": 4.29}]}, "structure": {"cell": {"a": 4.204, "c": 30.258}, "sites": [["Ba", "4e", 0, 0, 0.2963], ["Ba", "4e", 0, 0, 0.4311], ["Zr", "2a", 0, 0, 0], ["Zr", "4e", 0, 0, 0.1399], ["O", "4c", 0, 0.5, 0], ["O", "4e", 0, 0, 0.0695], ["O", "4e", 0, 0, 0.2089], ["O", "8g", 0, 0.5, 0.139]], "relaxed_in": "r²SCAN", "starting_structure": "a calculated one from the Alexandria database"}, "ground_state": {"method": "r²SCAN", "program": "our DFT code", "energy_above_hull_meV_per_atom": 0, "magnetic_order": "none"}, "notes_on_the_results": {"notes": ["As the Fermi level rises through the gap, the defect's charge goes from +1 to 0, then −1. (+1/0) lies 1.40 eV above the valence-band top and 4.50 eV below the conduction-band bottom. (0/−1) lies 1.61 eV above the valence-band top and 4.29 eV below the conduction-band bottom.", "Counting from the valence-band top, the study from r²SCAN's energies, in HSE06's gap of 4.7 eV, has (+1/0) unsettled at 0.37 eV; (0/−1) at 0.72 eV. That puts (0/−1) 3.97 eV below HSE06's conduction-band bottom. That study's energy at a charge of 0 isn't plain r²SCAN's, whose self-interaction tends to spread a carrier. The trapped hole's energy is taken from its orbital, as calculated in the same structure without that carrier.", "At a charge of −1, it has 9 O at 2.68 to 3.12 Å, where Ba had 9 O at 2.64 to 2.98 Å. At a charge of 0, with one unpaired electron and 84% of the atoms' spin on one O, it has 9 O at 2.70 to 3.12 Å, where Ba had 9 O at 2.64 to 2.98 Å. At a charge of +1, it has 9 O at 2.84 to 3.21 Å, where Ba had 9 O at 2.64 to 2.98 Å, and one O atom has moved 1.1 Å off its site, and two O have formed a bond of 1.52 Å.", "At a charge of +1, DD-RSH-CAM leaves a force of 1.1 eV/Å, net of any in the perfect cell, on an atom, so that state might gain up to some tenths of an eV by relaxing. With self-interaction taken out, the study in r²SCAN traps a hole 0.72 eV from the valence-band top, at a charge of 0. Methods can differ by half an eV or more on such a carrier, even on one structure.", "The charge 0 is stable by only 0.11 eV, which is within this method's error, so it may not be stable at all. In the study in r²SCAN, the last hole at a charge of +1 is bound hardly more deeply, if at all, than one that traps itself in the perfect crystal, which gains 0.51 eV with its self-interaction avoided. So it may belong or pass to the host, and that charge may not be stable."]}, "run_times": {"this_property": ["Our DFT code, r²SCAN DFPT permittivity and Born charges with their ground state (17 atoms, 49 k-points, further k-points of its own for the field's response): 11 s on 16 vCPUs (AMD EPYC).", "Our DFT code, RPA@r²SCAN dielectric matrix at one q-point with its ground state (17 atoms, 9 k-points, 1,116 empty bands, 150 eV screening cutoff): 40 s on 16 vCPUs (Intel Xeon).", "Our DFT code, DD-RSH-CAM single point (17 atoms, 25 k-points): 32 s on 16 vCPUs (Intel Xeon).", "Our DFT code, DD-RSH-CAM's screened stand-in single point with band energies (17 atoms, 25 k-points, bands at 3 k-points): 1.7 min on 16 vCPUs (Intel Xeon).", "Our DFT code, r²SCAN single point (17 atoms, 49 k-points): 16 s on 4 vCPUs (Intel Xeon Platinum 8124M).", "Our DFT code, HSE06 single point with band energies (17 atoms, 25 k-points, bands at 3 k-points): 31 s on 16 vCPUs (AMD EPYC).", "Our DFT code, r²SCAN single point with band energies (17 atoms, 81 k-points, bands at 4 k-points): 5 s on 16 vCPUs (AMD EPYC).", "Our DFT code, r²SCAN DFPT Γ-point phonons, permittivity and Born charges with their ground state (17 atoms, 49 k-points, further k-points of its own for the field's response): 30 s on 16 vCPUs (AMD EPYC).", "pydefect, finite-size charge corrections, 20 runs: 2 to 6 s each on 4 vCPUs (AMD EPYC), summing to 60 s.", "Its runs, timed or not, include those on the perfect crystal, and the semilocal search for the defect's structures."]}}